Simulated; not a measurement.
{"formula": "ZnSnF4", "space_group": "P-1", "property": "band gap", "method": {"name": "HSE06, without phonons or spin–orbit coupling, but for the values that name the coupling", "program": "dft", "known_error": "In our tests on ten ionic halides to which it gave 4 to 6 eV, HSE06 was 1.1 to 2.6 eV narrower than the measured band gap."}, "notes": ["The change that spin–orbit coupling makes to the gap is from HSE06 made self-consistent with it.", "Coordinates of k are in the reciprocal axes of the conventional cell."], "structure": {"cell": {"a": 5.021, "b": 5.444, "c": 6.663, "alpha": 72.8, "beta": 70.86, "gamma": 89.57}, "sites": [["Zn", "1a", 0, 0, 0], ["Zn", "1e", 0.5, 0.5, 0], ["Sn", "2i", 0.2309, 0.7327, 0.5659], ["F", "2i", 0.0203, 0.9731, 0.3089], ["F", "2i", 0.1816, 0.4533, 0.3058], ["F", "2i", 0.236, 0.3486, 0.88], ["F", "2i", 0.3481, 0.829, 0.8787]], "relaxed_in": "r²SCAN", "starting_structure": "a calculated one from the Alexandria database"}, "values": {"band_gap_eV": 4.27, "gap_type": "direct", "valence_top_at": "zone-boundary point k = (0, 0, 0.5)", "conduction_bottom_at": "zone-boundary point k = (0, 0, 0.5)", "least_direct_gap_eV": 4.27, "band_gap_with_spin_orbit_eV": 4.25, "least_direct_gap_with_spin_orbit_eV": 4.25}, "ground_state": {"method": "r²SCAN", "program": "dft", "energy_above_hull_meV_per_atom": 17, "band_gap_eV": 3.52, "band_gap_with_spin_orbit_eV": 3.5, "magnetic_order": "none"}, "run_times": {"this_property": ["HSE06 single point with band energies, 2 runs (12 atoms, 36 k-points): 16 s (bands at 1 k-point) and 17 s (bands at 2 k-points) on 16 vCPUs (AMD EPYC).", "HSE06+SOC single point with band energies (12 atoms, 36 k-points, bands at 1 k-point): 96 s on 16 vCPUs (AMD EPYC).", "Together these used 34 vCPU-minutes."]}}